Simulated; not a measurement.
{"formula": "NaAuSe2", "space_group": "P2_1/c", "property": "Bader charges", "method": {"name": "r²SCAN, with Bader's analysis of the density", "program": "our DFT code", "known_error": "In our tests on over 100 crystals, our DFT code's and VASP's mean charges of an element differed by 0.01 e in the median, and by about 0.3 e at most, in perchlorates, where our DFT code's match a calculation with all the electrons."}, "notes": ["Sites are numbered by element in the order of the structure's list, and are given only where an element's atoms differ by 0.05 e or more.", "A Bader charge is not an oxidation state: in a salt it's usually smaller, and in an alloy it also counts how the atoms share the space.", "Our own script averages the atoms' charges, and gives any maximum of the density on a bond between two like atoms of a non-metal or metalloid to those atoms.", "The values leave out spin–orbit coupling.", "The remaining notes are on the crystal's structure and ground state.", "The gap in r²SCAN is typically 20 to 30% too narrow, by our tests."], "caution": "The crystal's structure or ground state is in some doubt; see the notes after the results.", "values": {"mean_charges_e": {"Na": 0.86, "Au": 0.16, "Se": -0.51}, "charges_of_unlike_sites_e": {"Se1": -0.56, "Se2": -0.45}, "mean_basin_volumes_Å3": {"Na": 10.1, "Au": 22.9, "Se": 32.1}}, "structure": {"cell": {"a": 7.006, "b": 8.467, "c": 6.78, "beta": 104.84}, "sites": [["Na", "4e", 0.23, 0.1317, 0.012], ["Au", "4e", 0.2831, 0.6311, 0.9937], ["Se", "4e", 0.0855, 0.6695, 0.253], ["Se", "4e", 0.4811, 0.0765, 0.7138]], "relaxed_in": "r²SCAN", "starting_structure": "a measured one from the Crystallography Open Database"}, "ground_state": {"method": "r²SCAN", "program": "our DFT code", "energy_above_hull_meV_per_atom": 0, "magnetic_order": "none"}, "notes_on_the_results": {"notes": ["The remaining notes are on the crystal's structure and ground state.", "Learned potentials relaxed some other structures of this formula and put them higher, and DFT didn't calculate them, so one may still be lower."]}, "run_times": {"this_property": ["Our DFT code, r²SCAN single point with Bader charges (16 atoms, 120 k-points): 15 s on 16 vCPUs (AMD EPYC)."]}}